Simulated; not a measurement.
{"guest": "Nb", "face": "Ru(0001)", "about": "Nb in place of Ru, from the face inwards. That bears on whether it gathers at the face of a growing film of Ru, or is buried in it. The face was cut from the crystal with a = 2.71, c = 4.28 Å.", "method": "Plane-wave PAW DFT in VASP 6.6.1, with its usual datasets at 450 eV. rev-vdW-DF2 made the structures, from the proposals of the learned potential PET-MAD. RPBE, BEEF-vdW and r²SCAN+rVV10 are single points on those, with all lengths scaled to each one's own lattice. The face is an ideal one, in a small cell with no other defect, and energies are electronic unless they say otherwise. The slab is Ru54, 10.6 Å thick with its lowest 18 atoms held, in a cell of 0.57 nm² by 24.2 Å. Its k-mesh is 3×3 for structures and 4×4 shifted for energies, which are extrapolated from a Gaussian smearing of 0.2 eV, and have a dipole correction. The slab's runs have no spin, and each state was tested for a magnet from one start in rev-vdW-DF2. Against rev-vdW-DF2's, lengths are +0.9% in RPBE, +0.8% in BEEF-vdW, -0.3% in r²SCAN+rVV10. The guest is counted from solid Nb, and the atom that it replaces from solid Ru.", "search": "One Ru atom was replaced in each of 3 of its planes. At each site, PET-MAD relaxed 32 starts up to 1.5 Å off the site, and DFT the lowest one or two that stayed within 2.4 Å of it and left the other atoms on theirs. Any structure in which whole planes of the film had slid was set aside, even if lower, since these values are for the unfaulted film. The guest may be lower between the atoms, on top of the face, or where a neighbour has filled the site, none of which is sought here, and nor is any barrier.", "known_errors": ["Our check against measurements, mostly quoted ones, had only lone atoms in pure metals, with no halogen and only two on a lattice site. It added the interstitials' zero-point energies. For the deepest H's energy against the enthalpy of solution in the bulk, in 14 cases (H), rev-vdW-DF2 was off by a mean 0.11 eV (24% of their mean size), and by 21% in the changes between them, which met our mark. The first figure is 42% in RPBE, 52% in BEEF-vdW and 23% in r²SCAN+rVV10. For the face's state against the deepest, beside the enthalpy of segregation, in 15 cases (C, S, Si and H), rev-vdW-DF2 was off by a mean 0.29 eV (23% of their mean size), and by 56% in the changes between them, which missed our mark. The first figure is 25% in RPBE, 25% in BEEF-vdW and 30% in r²SCAN+rVV10. Those on a lattice site were off by 0.70 eV (50%) and 0.75 eV (79%), against measurements that we had marked beforehand as weak.", "In random samples, the differences between a case's states and tops moved by a mean 0.01 eV (1% of their mean size) and at most 0.10 eV, in 174 cases, with two more k-points each way in rev-vdW-DF2. Lone atoms' formation energies then moved by a mean 0.01 eV (1% of their mean size) and at most 0.14 eV, in 171 cases. The Bader charges' grid wasn't tested.", "Our DFT code, a second code with its own datasets, differed on the energies between states and tops by a mean 0.02 eV (1% of their mean size) and at most 0.14 eV, in 122 cases, and in r²SCAN+rVV10 by a mean 0.02 eV (1% of their mean size) and at most 0.15 eV, in 122 cases. It didn't repeat the formation energies.", "On lattice sites, a larger slab moved those differences in rev-vdW-DF2 by a mean 0.11 eV (13% of their mean size) and at most 0.53 eV, in 18 cases, and the formation energies by a mean 0.09 eV (5% of their mean size) and at most 0.59 eV, in 20 cases.", "Between the atoms, a larger slab moved those differences in rev-vdW-DF2 by a mean 0.08 eV (4% of their mean size) and at most 0.37 eV, in 9 cases, and the formation energies by a mean 0.05 eV (4% of their mean size) and at most 0.20 eV, in 9 cases.", "With three times the starts, on the same potential, 1 of 119 states and 1 of 15 tops were new or over 0.05 eV lower."], "sites": [{"site_under_the_outermost_atoms_Å": 0.0, "the_guest_lies": "in the site", "formation_energy_eV": {"rev-vdW-DF2": -0.94, "RPBE": -0.85, "BEEF-vdW": -0.85, "r²SCAN+rVV10": -1.04, "range": "0.19 eV, 21% of their mean size", "signs": "agree"}, "energy_over_that_at_4.2_Å_eV": {"rev-vdW-DF2": -0.45, "RPBE": -0.36, "BEEF-vdW": -0.32, "r²SCAN+rVV10": -0.5, "range": "0.18 eV, 44% of their mean size", "signs": "agree"}, "in_rev-vdW-DF2": {"move_off_the_site_Å": 0.13, "height_over_the_clean_face's_outermost_atoms_Å": 0.13, "nearest_neighbours_Å": {"Ru": [2.67, 2.67, 2.67, 2.75, 2.75, 2.75, 2.75, 2.75, 2.75]}, "bader_charge_e": 1.05, "largest_move_of_a_film_atom_Å": 0.04, "it_and_its_neighbours_Å": "Nb 0.00 0.00 0.13; Ru 0.00 -1.56 -2.05; Ru 1.35 0.78 -2.05; Ru -1.35 0.78 -2.05; Ru 1.38 -2.37 0.01; Ru 2.74 -0.01 0.01; Ru 1.37 2.38 0.01; Ru -1.37 2.38 0.01; Ru -2.74 -0.01 0.01; Ru -1.38 -2.37 0.01"}}, {"site_under_the_outermost_atoms_Å": 2.1, "the_guest_lies": "in the site", "formation_energy_eV": {"rev-vdW-DF2": -0.96, "RPBE": -0.97, "BEEF-vdW": -1.01, "r²SCAN+rVV10": -1.06, "range": "0.10 eV, 10% of their mean size", "signs": "agree"}, "energy_over_that_at_4.2_Å_eV": {"rev-vdW-DF2": -0.47, "RPBE": -0.48, "BEEF-vdW": -0.48, "r²SCAN+rVV10": -0.53, "range": "0.06 eV, 12% of their mean size", "signs": "agree"}, "in_rev-vdW-DF2": {"move_off_the_site_Å": 0.06, "height_over_the_clean_face's_outermost_atoms_Å": -2.0, "nearest_neighbours_Å": {"Ru": [2.6, 2.6, 2.6, 2.72, 2.72, 2.72, 2.72, 2.72, 2.72, 2.72, 2.72, 2.72]}, "bader_charge_e": 1.24, "largest_move_of_a_film_atom_Å": 0.07, "it_and_its_neighbours_Å": "Nb 0.00 0.00 -2.00; Ru 0.00 1.59 0.06; Ru -1.37 -0.79 0.06; Ru 1.37 -0.79 0.06; Ru 0.00 1.58 -4.21; Ru 1.37 -0.79 -4.21; Ru -1.37 -0.79 -4.21; Ru -1.36 -2.36 -2.03; Ru 1.36 -2.36 -2.03; Ru 2.72 0.00 -2.03; Ru -2.72 0.00 -2.03; Ru -1.36 2.36 -2.03; Ru 1.36 2.36 -2.03"}}, {"site_under_the_outermost_atoms_Å": 4.2, "the_guest_lies": "in the site", "formation_energy_eV": {"rev-vdW-DF2": -0.49, "RPBE": -0.49, "BEEF-vdW": -0.53, "r²SCAN+rVV10": -0.53, "range": "0.04 eV, 8% of their mean size", "signs": "agree"}, "in_rev-vdW-DF2": {"move_off_the_site_Å": 0.02, "height_over_the_clean_face's_outermost_atoms_Å": -4.18, "nearest_neighbours_Å": {"Ru": [2.68, 2.68, 2.68, 2.7, 2.7, 2.7, 2.73, 2.73, 2.73, 2.73, 2.73, 2.73]}, "bader_charge_e": 1.18, "largest_move_of_a_film_atom_Å": 0.06, "it_and_its_neighbours_Å": "Nb 0.00 0.00 -4.18; Ru -1.36 0.79 -2.00; Ru 0.00 -1.57 -2.00; Ru 1.36 0.79 -2.00; Ru 1.36 0.79 -6.38; Ru 0.00 -1.58 -6.37; Ru -1.36 0.79 -6.38; Ru 1.36 2.37 -4.17; Ru -1.37 -2.36 -4.17; Ru 1.37 -2.36 -4.17; Ru 2.73 0.00 -4.17; Ru -2.73 0.00 -4.17; Ru -1.36 2.37 -4.17"}}], "run_times": ["rev-vdW-DF2 single points on a crystal at several volumes in VASP, 2 runs (1 to 2 atoms): 370 to 382 s each on 16 vCPUs (AMD EPYC).", "RPBE single points on a crystal at several volumes in VASP, 2 runs (1 to 2 atoms): 25 to 45 s each on 16 vCPUs (AMD EPYC, Intel Xeon).", "BEEF-vdW single points on a crystal at several volumes in VASP, 2 runs (1 to 2 atoms): 380 to 384 s each on 16 vCPUs (AMD EPYC).", "r²SCAN+rVV10 single points on a crystal at several volumes in VASP, 2 runs (1 to 2 atoms): 96 to 132 s each on 16 vCPUs (AMD EPYC).", "a search with the learned potential PET-MAD, 4 runs (54 atoms): 44 to 60 s each on 16 vCPUs (AMD EPYC).", "rev-vdW-DF2 relaxation of a slab in VASP, with the learned potential PET-MAD choosing the steps, 5 runs (54 atoms): 923 to 1,170 s each on 16 vCPUs (AMD EPYC, Intel Xeon).", "rev-vdW-DF2 single point on a slab in VASP, with Bader's charges by critic2, 4 runs (54 atoms): 633 to 926 s each on 16 vCPUs (AMD EPYC, Intel Xeon).", "RPBE, BEEF-vdW and r²SCAN+rVV10 single points on a slab in VASP, 4 runs (54 atoms): 3,596 to 5,311 s each on 16 vCPUs (AMD EPYC, Intel Xeon).", "rev-vdW-DF2 test for spin in VASP, 4 runs (54 atoms): 1,267 to 14,299 s each on 16 vCPUs (AMD EPYC, Intel Xeon)."]}